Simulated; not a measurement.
{"material": "amorphous SiO₂/largely crystalline HfO₂ with an oxide layer of 75% Th and 25% Al", "family": "dipole layers between amorphous silica and largely crystalline hafnia", "design": {"dopant": "Th", "codopant": "Al", "share": 25}, "added_cations_1e14_per_cm2": {"Al": 1.81, "Th": 5.44}, "method": "Learned potentials made this structure. NEP89 quenched the two films, and PET-MAD relaxed them, and then, with every mass set to 25 u, melted the middle of the stack at 5000 K, held it at 3200 K for 4.5 ps, cooled it to 1400 K in 9 ps and then to 100 K, and relaxed it. r²SCAN at 500 eV (PAW, Γ point, dipole correction) then relaxed it for up to 12 steps, towards 0.12 eV/Å. Atoms tagged 0 stayed where the potentials put them, and those tagged 2 moved as one body. The undoped stacks' and crystalline oxides' values were calculated beforehand in the DFT code, with the same PAW files. A threshold shift is the vacuum step of a blank, which is the same stack with a layer of HfO₂, less this stack's.", "check_against_measurements": "This method missed its check: for six elements, differences between mean shifts were 0.32 V off, where 0.25 was allowed and predicting no change gives 0.44. That supports a large change's direction, and not its size. The other quantities are unchecked. Measured with Al alone, in other stacks: +40 mV for each 10¹⁴/cm² (Suarez-Segovia et al., IEEE Electron Device Letters), and +0.12 V for 0.56 nm of its oxide (Zheng et al., IEEE Transactions on Electron Devices, 2022). No measured shift was compared for Th.", "limits": "There is no silicon channel, gate metal or fixed charge, and the layer was put at the interface by hand. The potentials have no explicit long-range electrostatics. PET-MAD's energies favour large dipoles more than r²SCAN's do, so it probably exaggerates differences between layers. The slab's free faces can set its gap. The melt's height is fixed by an assumed volume for each oxide, which the added thickness mostly repeats.", "note": "This is one small glass. Its step scatters from glass to glass by 0.6 to 1.2 V, depending on the layer, so only the mean of many is a prediction. A state's shares are as the DFT code divides it among the atoms, and another division would give other shares.", "zero_of_the_shifts": "The blank only adds HfO₂ to HfO₂, which should shift nothing, yet its vacuum step lies 0.26 ± 0.05 V from that of the stack with no layer, for an unknown cause. So the zero of these shifts is unsure by about that much, and those from the blank were mostly more negative than the measured ones. This layer's mean shift is negative from the blank and positive from the stack with no layer, so the calculation doesn't show which way it moves a threshold.", "threshold_shift_of_all_cells_V": {"mean": -0.252, "standard_error": 0.064, "cells": 127, "mean_from_the_stack_with_no_layer": 0.019}, "r2SCAN": {"vacuum_step_hafnia_less_silica_eV": -1.759, "slab_gap_eV": 3.684, "highest_filled_state_shares": {"Si": 0.03, "O": 0.95, "Hf": 0.01, "Th": 0.0, "Al": 0.01}, "lowest_empty_state_shares": {"Si": 0.0, "O": 0.39, "Hf": 0.58, "Th": 0.02, "Al": 0.0}, "threshold_shift_V": 0.143, "largest_force_left_eV_per_angstrom": 0.101, "dopants": {"Al": {"effective_coordination_number": 4.22, "oxygen_bond_angstrom": 1.783, "share_of_its_oxygens_on_Si": 0.67, "share_of_its_oxygens_on_Hf": 0.44}, "Th": {"effective_coordination_number": 5.18, "oxygen_bond_angstrom": 2.313, "share_of_its_oxygens_on_Si": 0.26, "share_of_its_oxygens_on_Hf": 0.63}}, "Si_O_Si_bridges": 41, "oxygens_on_one_Si": 14, "O_O_bonds": 0}, "structure_from_the_learned_potentials": {"cell_angstrom": [10.5, 10.5, 29.0], "elements": "Si O Si O O O O O O Si O O O O Si Si O Si O Si O O O O Si O Si Si O O Si O O Si Si Si O O O Si O Si O O O Si Si Si Si O O O O O O O O O O O Si Si O O Si O O Si O O O O Hf O O O O O O O O O O O Hf Hf Hf O Hf O O O O O Hf Hf O O Hf O Hf O O O Hf O O O O Hf Hf O O Hf O O O O Hf Hf O O Hf Hf O O Hf O O Hf O O O Hf Hf O O O Hf O Hf O Hf O Th O O Th O O O O Th Th O O Al Th O O Al O Th O O O O", "tags": "11101010110010101110000110000110000010011010110111100110111000100001110011112122211211121222111221212222121122212221211121121112211112211221222211111111111111111111111", "positions_angstrom": [[6.761, 9.019, 10.738], [1.079, 9.544, 11.797], [1.491, 8.534, 10.608], [9.895, 1.526, 6.073], [9.262, 3.246, 12.245], [2.95, 8.216, 5.351], [6.474, 9.555, 12.193], [3.954, 6.67, 8.775], [1.978, 2.352, 10.422], [2.168, 4.484, 16.171], [7.539, 0.433, 5.304], [5.524, 9.154, 5.276], [1.697, 7.092, 11.433], [8.316, 4.594, 7.716], [0.197, 9.12, 13.142], [4.426, 3.384, 8.598], [3.523, 3.549, 12.296], [7.272, 4.354, 8.952], [6.118, 3.956, 12.243], [0.412, 2.685, 6.616], [1.203, 8.597, 7.262], [1.874, 0.763, 8.24], [1.94, 2.366, 6.199], [6.946, 5.513, 10.005], [8.743, 6.964, 11.803], [10.326, 4.081, 6.051], [7.068, 9.426, 5.746], [8.041, 10.284, 8.345], [0.317, 2.795, 8.244], [5.445, 8.545, 9.925], [2.017, 3.097, 11.879], [9.375, 7.399, 7.296], [2.1, 6.208, 6.845], [9.219, 7.242, 5.678], [4.06, 9.236, 6.005], [2.875, 1.327, 7.05], [5.115, 1.515, 12.583], [3.12, 4.274, 8.27], [8.546, 5.795, 5.354], [8.799, 2.292, 10.946], [7.785, 1.284, 11.61], [1.636, 7.568, 6.072], [7.783, 7.764, 10.818], [5.764, 4.244, 8.245], [8.004, 3.175, 9.827], [4.925, 2.912, 11.773], [8.265, 1.59, 6.181], [4.164, 8.27, 9.027], [0.867, 5.786, 10.828], [4.748, 2.899, 10.151], [7.556, 10.079, 9.816], [0.289, 7.352, 5.146], [3.415, 0.221, 6.006], [9.796, 6.035, 10.995], [2.862, 8.858, 9.846], [9.588, 9.929, 8.01], [10.095, 1.474, 10.245], [1.119, 3.272, 16.118], [9.532, 7.992, 12.769], [7.849, 1.303, 7.76], [10.303, 8.498, 8.059], [2.657, 5.803, 8.319], [1.361, 5.76, 9.302], [7.112, 9.356, 7.378], [8.732, 4.411, 6.172], [4.313, 8.902, 7.556], [8.168, 8.371, 5.144], [0.934, 1.758, 9.31], [6.904, 4.464, 15.4], [0.227, 8.287, 9.62], [4.19, 2.051, 7.696], [7.878, 3.098, 5.68], [5.299, 5.027, 16.39], [4.707, 9.591, 16.561], [0.817, 5.79, 20.168], [6.253, 10.444, 14.48], [0.861, 4.263, 23.855], [9.473, 5.716, 17.648], [4.363, 4.263, 23.855], [0.862, 9.512, 23.855], [9.614, 1.854, 21.846], [8.61, 3.303, 18.974], [5.027, 1.794, 15.83], [7.863, 9.511, 23.854], [8.143, 9.958, 18.57], [6.91, 1.184, 15.982], [5.728, 7.026, 19.544], [4.364, 9.511, 23.855], [2.51, 4.808, 19.537], [6.113, 9.829, 22.035], [6.111, 1.856, 21.846], [9.614, 9.828, 22.034], [4.915, 6.45, 14.992], [7.701, 6.021, 20.115], [7.898, 3.988, 13.599], [2.612, 8.361, 23.426], [4.359, 7.071, 23.793], [4.326, 5.635, 20.163], [9.614, 3.112, 23.428], [3.68, 4.052, 15.846], [4.363, 5.696, 22.325], [7.865, 4.262, 23.856], [7.865, 7.07, 23.796], [4.364, 1.822, 23.802], [9.518, 6.577, 19.537], [2.612, 4.58, 22.037], [4.138, 8.205, 19.301], [6.357, 0.953, 18.114], [9.614, 4.576, 22.033], [6.113, 3.111, 23.429], [9.614, 8.36, 23.426], [8.074, 0.836, 20.138], [0.863, 7.07, 23.799], [4.364, 0.449, 22.33], [2.607, 7.107, 21.842], [4.492, 0.714, 20.174], [0.864, 1.821, 23.801], [0.731, 8.331, 17.0], [8.344, 4.102, 17.01], [1.059, 10.178, 17.395], [2.615, 1.859, 21.847], [10.052, 10.411, 13.824], [9.894, 1.98, 19.737], [2.613, 3.113, 23.43], [0.902, 0.604, 20.25], [1.778, 5.681, 15.103], [2.64, 1.603, 19.781], [6.114, 4.579, 22.037], [6.114, 7.104, 21.843], [4.738, 9.87, 18.553], [9.309, 8.427, 19.037], [1.195, 3.102, 19.561], [1.558, 0.505, 15.697], [7.864, 0.446, 22.328], [0.862, 5.698, 22.325], [9.935, 0.632, 18.124], [6.537, 8.916, 19.148], [7.863, 1.82, 23.797], [0.864, 0.449, 22.329], [7.718, 9.879, 16.603], [7.865, 5.696, 22.326], [9.616, 7.104, 21.843], [6.113, 8.361, 23.425], [2.614, 9.832, 22.038], [3.259, 6.894, 13.501], [4.79, 6.459, 12.046], [7.585, 2.03, 14.105], [10.402, 2.01, 14.663], [4.036, 8.886, 14.012], [7.726, 5.955, 12.636], [1.496, 2.207, 13.11], [5.824, 6.622, 17.554], [6.256, 8.291, 15.394], [10.296, 6.879, 15.638], [6.414, 3.941, 17.796], [8.641, 2.237, 16.436], [6.747, 0.7, 12.861], [6.225, 2.592, 19.583], [2.271, 5.207, 17.654], [1.292, 4.551, 11.745], [6.23, 5.65, 11.558], [1.15, 8.206, 14.1], [3.831, 0.485, 14.716], [8.228, 7.359, 15.356], [9.36, 4.402, 14.95], [2.776, 0.232, 18.266], [3.839, 3.179, 19.326]]}, "structure_after_r2SCAN": {"cell_angstrom": [10.5, 10.5, 29.0], "elements": "Si O Si O O O O O O Si O O O O Si Si O Si O Si O O O O Si O Si Si O O Si O O Si Si Si O O O Si O Si O O O Si Si Si Si O O O O O O O O O O O Si Si O O Si O O Si O O O O Hf O O O O O O O O O O O Hf Hf Hf O Hf O O O O O Hf Hf O O Hf O Hf O O O Hf O O O O Hf Hf O O Hf O O O O Hf Hf O O Hf Hf O O Hf O O Hf O O O Hf Hf O O O Hf O Hf O Hf O Th O O Th O O O O Th Th O O Al Th O O Al O Th O O O O", "tags": "11101010110010101110000110000110000010011010110111100110111000100001110011112122211211121222111221212222121122212221211121121112211112211221222211111111111111111111111", "positions_angstrom": [[6.784, 9.0, 10.714], [1.051, 9.562, 11.718], [1.485, 8.52, 10.57], [9.895, 1.526, 6.073], [9.289, 3.247, 12.118], [2.95, 8.216, 5.351], [6.573, 9.498, 12.204], [3.954, 6.67, 8.775], [1.935, 2.332, 10.441], [2.41, 4.424, 15.84], [7.539, 0.433, 5.304], [5.524, 9.154, 5.276], [1.69, 7.088, 11.407], [8.316, 4.594, 7.716], [0.189, 9.127, 13.061], [4.426, 3.384, 8.598], [3.52, 3.551, 12.235], [7.272, 4.342, 8.933], [6.128, 3.942, 12.198], [0.412, 2.685, 6.616], [1.203, 8.597, 7.262], [1.874, 0.763, 8.24], [1.94, 2.366, 6.199], [6.986, 5.508, 9.984], [8.744, 6.955, 11.735], [10.326, 4.081, 6.051], [7.068, 9.426, 5.746], [8.041, 10.284, 8.345], [0.317, 2.795, 8.244], [5.441, 8.557, 9.932], [2.007, 3.076, 11.894], [9.375, 7.399, 7.296], [2.1, 6.208, 6.845], [9.219, 7.242, 5.678], [4.06, 9.236, 6.005], [2.875, 1.327, 7.05], [5.106, 1.498, 12.509], [3.12, 4.274, 8.27], [8.546, 5.795, 5.354], [8.8, 2.266, 10.872], [7.772, 1.282, 11.542], [1.636, 7.568, 6.072], [7.833, 7.768, 10.718], [5.764, 4.244, 8.245], [7.991, 3.144, 9.769], [4.921, 2.91, 11.74], [8.265, 1.59, 6.181], [4.172, 8.267, 9.022], [0.874, 5.763, 10.821], [4.749, 2.88, 10.127], [7.531, 10.093, 9.804], [0.289, 7.352, 5.146], [3.415, 0.221, 6.006], [9.804, 6.009, 10.972], [2.86, 8.852, 9.828], [9.588, 9.929, 8.01], [10.069, 1.409, 10.182], [1.335, 3.262, 16.032], [9.53, 7.977, 12.721], [7.849, 1.303, 7.76], [10.303, 8.498, 8.059], [2.657, 5.803, 8.319], [1.364, 5.747, 9.298], [7.112, 9.356, 7.378], [8.732, 4.411, 6.172], [4.313, 8.902, 7.556], [8.168, 8.371, 5.144], [0.924, 1.739, 9.297], [6.917, 4.503, 15.22], [0.216, 8.254, 9.608], [4.19, 2.051, 7.696], [7.878, 3.098, 5.68], [5.27, 5.01, 16.181], [4.879, 9.501, 16.407], [1.107, 5.826, 19.838], [6.201, 10.522, 14.388], [1.124, 4.27, 23.561], [9.655, 5.744, 17.478], [4.625, 4.271, 23.561], [1.125, 9.52, 23.561], [9.877, 1.861, 21.552], [8.728, 3.35, 18.793], [5.016, 1.783, 15.893], [8.125, 9.518, 23.56], [8.322, 10.026, 18.278], [6.928, 1.244, 15.838], [6.004, 7.009, 19.26], [4.626, 9.519, 23.561], [2.805, 4.803, 19.243], [6.376, 9.836, 21.741], [6.374, 1.863, 21.552], [9.876, 9.836, 21.74], [4.963, 6.533, 14.894], [8.004, 6.101, 19.842], [7.971, 3.97, 13.483], [2.874, 8.369, 23.132], [4.622, 7.079, 23.499], [4.602, 5.592, 19.892], [9.876, 3.119, 23.134], [3.812, 4.045, 15.155], [4.626, 5.704, 22.031], [8.127, 4.27, 23.562], [8.128, 7.077, 23.502], [4.627, 1.829, 23.508], [9.814, 6.704, 19.28], [2.875, 4.588, 21.743], [4.413, 8.204, 19.203], [6.552, 0.909, 17.953], [9.876, 4.583, 21.739], [6.376, 3.119, 23.134], [9.876, 8.368, 23.132], [8.319, 0.844, 19.889], [1.125, 7.077, 23.505], [4.627, 0.457, 22.036], [2.87, 7.115, 21.547], [4.708, 0.722, 19.929], [1.126, 1.828, 23.507], [1.008, 8.19, 16.899], [8.378, 4.23, 16.808], [1.184, 10.01, 17.486], [2.877, 1.866, 21.553], [10.032, 10.401, 13.756], [10.086, 2.041, 19.429], [2.875, 3.121, 23.136], [1.109, 0.566, 19.899], [1.829, 5.68, 14.96], [2.862, 1.596, 19.487], [6.377, 4.586, 21.743], [6.376, 7.112, 21.549], [4.961, 9.835, 18.362], [9.651, 8.589, 18.768], [1.429, 3.112, 19.286], [1.555, 0.38, 15.747], [8.127, 0.454, 22.034], [1.125, 5.706, 22.031], [10.08, 0.734, 17.823], [6.813, 8.857, 18.82], [8.125, 1.827, 23.503], [1.127, 0.456, 22.034], [7.896, 9.967, 16.315], [8.128, 5.703, 22.032], [9.879, 7.112, 21.549], [6.375, 8.369, 23.131], [2.876, 9.84, 21.744], [3.301, 6.93, 13.412], [4.82, 6.467, 11.956], [7.588, 2.045, 13.992], [10.493, 1.882, 14.792], [4.03, 8.938, 13.87], [7.72, 5.975, 12.583], [1.524, 2.188, 13.146], [5.992, 6.584, 17.323], [6.399, 8.302, 15.163], [10.389, 6.861, 15.484], [6.468, 3.976, 17.597], [8.641, 2.341, 16.32], [6.739, 0.712, 12.783], [6.41, 2.634, 19.353], [2.963, 5.077, 17.291], [1.289, 4.541, 11.758], [6.238, 5.62, 11.514], [1.174, 8.225, 13.99], [3.839, 0.468, 14.689], [8.298, 7.291, 15.352], [9.426, 4.421, 14.855], [3.009, 0.163, 18.049], [4.069, 3.159, 19.103]]}, "run_times": ["melt and quench of 2 cells with the learned potential PET-MAD, 64 runs (167 atoms): 3,600 to 5,682 s each on 4 vCPUs (AMD EPYC).", "r²SCAN relaxation, 127 runs (167 atoms): 162 to 1,112 s each on 16 vCPUs (AMD EPYC, Intel Xeon).", "HSE06 single point, 4 runs (167 atoms): 688 to 862 s each on 16 vCPUs (AMD EPYC, Intel Xeon)."]}